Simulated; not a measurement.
{"title": "Selective deposition: Ru(tmm)(CO)₃ [tricarbonyl(trimethylenemethane)ruthenium] on a layer of the inhibitor SiMe₂(tBu)(NMe₂) [(tert-butyl)(dimethylamino)dimethylsilane] on amorphous SiO₂ with 4.1 OH per nm²", "layer": {"each_molecule_binds_by": "SiMe₂(tBu)(NMe₂) + H* → SiC₆H₁₅* + C₂H₇N", "molecules_in_the_full_cell": 3, "molecules_per_nm2": 2.1, "note": "The layer is taken as given here, whether or not it would form and last at a process's temperature."}, "notation": "A star marks what is bound to the surface, and an inhibitor's group is written as its formula in square brackets.", "series": [{"series": "Selective deposition: Ru(tmm)(CO)₃ [tricarbonyl(trimethylenemethane)ruthenium] on a layer of SiMe₂(tBu)(NMe₂) [(tert-butyl)(dimethylamino)dimethylsilane] on each surface", "what_changes": "the surface"}, {"series": "Selective deposition: each precursor on a layer of SiMe₂(tBu)(NMe₂) [(tert-butyl)(dimethylamino)dimethylsilane] on amorphous SiO₂ with 4.1 OH per nm²", "what_changes": "the precursor"}, {"series": "Selective deposition: Ru(tmm)(CO)₃ [tricarbonyl(trimethylenemethane)ruthenium] on a layer of each inhibitor on amorphous SiO₂ with 4.1 OH per nm²", "what_changes": "the inhibitor"}], "method": {"slab": "The slab was cut from a glass that the learned potential PET-MAD-S 1.6 quenched from the melt, and that r²SCAN+rVV10 relaxed to zero stress. Its lower part is held, and the cut bonds there are capped with H or OH. That potential chose which silanols to condense, and annealed the top, and r²SCAN+rVV10 then chose among several forms. Learned potentials proposed the layer's packing. For this record DFT relaxed all but the 34 held atoms of the slab's 164 (Si₃₂C₁₈H₅₄O₆₀), in a periodic cell of 12.05 by 12.04 Å at 91° (1.45 nm²) that is 30 Å high. Those atoms and that height are the full layer's.", "dft": "Plane-wave PAW DFT, with a cutoff of 540 eV (around which the plane waves fade out), the Γ point alone, Gaussian smearing of 0.01 eV and a dipole correction. Each gas is one molecule in a box, at the same cutoff. Structures were converged on r²SCAN+rVV10's own forces, to 0.05 eV/Å, or at worst 0.1, unless a doubt says otherwise, by our optimiser, in which a learned potential only chooses the next point. Each energy is then a single point with a search for lower electronic states, magnetic ones included. The values in HSE06-D3(BJ), optB88-vdW, rev-vdW-DF2 and ωB97M-V are such single points on r²SCAN+rVV10's structures, and not those methods' own minima or saddles.", "search": "The structures were proposed by the potential PET-MAD (PET-MAD-S 1.6, learned from r²SCAN without spin), with D3(BJ) added. For binding, the whole precursor was dropped on the layer from up to 32 starts, and the lowest were briefly annealed with the layer. A reaction's own start counts as bound too, unless the potential's way in to it has a hump that would hinder it. A lower start behind such a hump is noted, or listed as a reaction if it binds by over 1.8 eV. Each search's energies count from the lowest, in DFT, of a few forms of the layer alone, among them any lower one that it had itself made. These reactions were searched, unless a note says otherwise: the sort that is fastest on the clean face and up to two others, at the roomiest places that the layer leaves, and the likeliest of a few sorts of attack on the inhibitor. For each, the precursor was lowered into the layer from up to 32 starts, held with its bonds half made, and annealed. The lowest structures were climbed to saddles, or scanned along those bonds. Where the top was low, the precursor was also drawn back out by stages, to look for a higher point on its way in. DFT then converged the best path's top and its products, but didn't follow the path between them. A saddle has a negative curvature in DFT along the reacting bonds, and may have soft unstable motions besides. Where none was reached, the top is a structure that springs held, without the springs' energy, which can lie above or below the true saddle. Where the way in has a top too, the values are for the one whose free energy at 500 K is estimated to be higher, and each rate takes whichever is higher by its own method and temperature. A second learned potential also annealed some of the best structures, and its structure is used where DFT found that clearly lower. A lower pose or path, or another reaction altogether, may exist.", "states": "All of these are r²SCAN+rVV10's, unless a key names another method. An atom's number is its place in the cell, and a bonded neighbour is any atom within about 1.3 times the sum of the covalent radii, which at a saddle can be a mere contact. Energies count from the surface before the step, with any arriving gas far away. A slab's gap and edges are those of the whole thin slab at its k-points, surface states and underside included, so they aren't the material's own. The dipole is the whole cell's, and is positive where its positive end is on top. The room above a site is the mean distance to the inhibitors' nearest heavy atom from points 1.5, 3 and 4.5 Å above it, each counted up to 6 Å. Positions are those of the precursor and the atoms that hold it, with the vacuum along +z.", "rates": "Rates are by transition-state theory, from each named method's energies on r²SCAN+rVV10's structures, with a value for each temperature. The spread is the range of the methods' logarithms. rev-vdW-DF2 and optB88-vdW are close kin, so their agreement shows little. Gases are ideal, with their translation, rigid rotation, symmetry number and spin. Estimated vibrations come from a rule of ours, which turns a gas's rigid motions into soft vibrations and is fitted to calculated ones, so their prefactors are only typical ones. On 919 calculated states, most of them outside that fit, it misses the free energy's thermal part by 12% on average (about 13-fold in a rate at 280 °C), and by far more with bulky ligands, so it's shifted to match a like calculated state where there is one. For a bulky precursor that is bonded or reacting on an insulator's layer, that shift instead comes from fits of ours to how tightly its structure is held, made on about 4,000 calculated states. With each face left out in turn, they miss those states' thermal part by 5% on average (about threefold in a rate at 250 °C). They're less sure in the most crowded states, and at a top that is no saddle. Every site is taken to cover 0.2 nm², to match the calculated one, to ignore its neighbours and to trap each molecule that strikes it while it's empty. Desorption follows from that by detailed balance. “At once” marks a constant over kT/h, about 10¹³ s⁻¹, where this theory fails and no spread is given. A reaction's rate is how fast an unreacted site is converted for good, if that were its only reaction. A product can fall back until its by-product leaves, or until a further step uses it up, which is assumed to take a second. Only the time that a site spends unreacted is counted, so a rate can exceed that step's. The rate includes the wait for a molecule, so it can't exceed the collisions, and methods that all reach that limit may still differ on the barrier. Tunnelling, other conformers and a weakly bound molecule's free gliding are left out, so the spread isn't the whole error. These are single steps on an ideal face, and not rates of growth."}, "known_errors": ["This method's transition states missed our check against measurements: r²SCAN+rVV10 put 18 of 19, mostly of small molecules on silicon and metals, lower against the gas than experiments do, and was off by 0.38 eV on average (76% of their mean size, or 3.7 decades in a rate at 250 °C), and rev-vdW-DF2 by 0.30 eV (59%). A second check judged r²SCAN+rVV10's mean errors by pass marks that we fixed beforehand. Its measurements are mostly of small molecules, and its desorptions mostly of weakly bound ones, near 200 K. The 55 free-energy barriers to desorption from metals were 22% off, mostly too high, which passes, but is no better than guessing one value for all (rev-vdW-DF2 was 30% off, mostly too low, and misses). Without Au and Ag r²SCAN+rVV10's error is 32%, which would miss. The 31 on bare oxides and graphite were 18% off, which passes (rev-vdW-DF2 was 29% off, and misses). The 20 prefactors of desorption were 1.5 decades off, mostly too high, which only just passes, but is no better than guessing one value for all. The 16 free-energy barriers to a first reaction on metals were 26% off, mostly too low, which misses (rev-vdW-DF2 was 26% off, mostly too low, and misses). The 14 free-energy barriers to a layer's decomposition on metals were 51% off, mostly too high, which misses, and is no better than guessing one value for all (rev-vdW-DF2 was 50% off, and misses). The worst was four times too high, in a perfect layer that left its fragments no free site, and 3 more layers gave no value. The 10 chances that a precursor reacts at a collision were 4.2 decades off, too high in 8, which misses, and is no better than guessing one value for all (rev-vdW-DF2 was 4.0 decades off, too high in 8, and misses). About half of those references are our estimates from the dose that saturates a face, whereas the calculation is for its best site. The 12 chances that H₂ or CH₄ reacts at a collision with a metal were 1.6 decades off, too high in 12, which passes (rev-vdW-DF2 was 1.0 decades off, too high in 10, and passes). The 43 full layers' densities were 27% off, which misses. On metals the outcome was right for 42 of 43 molecules that react on heating, and 18 of 27 that leave whole, which misses. Another 5 of its slowest cases hadn't ended. No rate was checked for a precursor of Mo, Ru or Hf, on a native oxide, or for any precursor on a layer.", "The layer is one packing in a small periodic cell, on an ideal slab, and a missing molecule repeats in every cell. A real layer has a range of gaps, and boundaries and dirt, and can spread aside to make room. A co-reactant can also change it, as by hydrolysing a silane's remaining ligands. So these numbers don't say whether a real film grows. No barrier in a layer has been checked against a measurement.", "Forty cases on layers were searched again, from another seed and with twice the effort. In r²SCAN+rVV10, 76 bound states moved by 0.06 eV on average (5% of the binding), and three were lower by 0.2 to 0.9 eV. 126 reactions' tops moved by 0.15 eV (13% of their mean distance from the gas's level): 12 were lower by 0.2 to 1.3 eV, and 14 higher by 0.2 to 1.0. So the fastest rate at 250 °C moved over a hundredfold on 17 of 75 faces. Both searches share their potentials and their rules for sites, and can miss the same path.", "Outside the rates, energies are electronic ones, extrapolated to no smearing, with no zero-point, thermal or entropy terms and no spin–orbit coupling. They hold for this slab and coverage, and the slab's size wasn't varied for this case.", "These are calculated steps on ideal slabs, and no forecast of whether or where a film grows, even where the methods agree. A rule that we built on such steps called 22 of 50 published cases of selective deposition rightly (44%), where always saying “no selectivity” gets 25.", "The SiO₂ slab isn't in its lowest form. The values here count from the slab as it was prepared, unless they say otherwise."], "doubts": ["This is one patch of 1.5 nm² of one glass, whose sites differ from each other and from other patches'. It has strained small rings, and hollows about 5 Å deep."], "on_the_full_layer": {"the_layer_alone": {"room_above_the_roomiest_site_Å": 4.0, "gap_eV": {"r²SCAN+rVV10": 4.88, "HSE06-D3(BJ)": 5.75}, "band_edges_from_the_vacuum_eV": {"r²SCAN+rVV10": {"highest_filled": -6.37, "lowest_empty": -1.49}, "HSE06-D3(BJ)": {"highest_filled": -6.97, "lowest_empty": -1.22}}, "dipole_e_Å": -0.16}, "binding": {"value": {"quantity": "adsorption energy of the whole precursor, which is negative where it binds", "eV": {"r²SCAN+rVV10": -0.65, "HSE06-D3(BJ)": -0.69, "optB88-vdW": -0.91, "rev-vdW-DF2": -0.58, "ωB97M-V": -0.74}, "agreement": "The slab's 5 methods with dispersion agree on the sign, and span 0.33 eV, or 51% of r²SCAN+rVV10's value."}, "held_by": "no bond or hydrogen bond, going by distances", "shortest_distances_Å": {"its H to the face's O": 2.43}, "height_of_its_Ru_above_the_undisturbed_layer's_highest_heavy_atom_Å": 0.4, "bader_charge_of_the_bound_molecule_e": -0.02}, "reactions": [{"sort": "addition of the face's O–H to its tmm ligand and its Ru", "equation": "O–H* + Ru(tmm)(CO)₃ → O–Ru(CO)₃(tmm·H)*"}, {"sort": "loss of its CO to the gas", "equation": "Ru(tmm)(CO)₃ → Ru(tmm)(CO)₂* + CO"}], "not_searched": ["No attack on the inhibitor was searched, since none of the usual sorts suits it and this precursor."], "rates": {"celsius": [150, 250, 350], "gas_pressure_Pa": 10, "log10_collisions_with_a_site_per_second": [4.2, 4.2, 4.1], "the_whole_molecule": {"vibrations": "estimated", "entropy_of_adsorption_J_per_mol_K_at_250_C_and_1_bar": -184, "desorption": {"log10_prefactor_per_second_at_250_C": 17.6, "arrhenius_activation_energy_eV_at_250_C": {"r²SCAN+rVV10": 0.54, "optB88-vdW": 0.79, "HSE06-D3(BJ)": 0.57, "ωB97M-V": 0.62}, "log10_rate_constant_per_second": {"r²SCAN+rVV10": [11.1, 12.3, "at once"], "rev-vdW-DF2": [12.0, "at once", "at once"], "optB88-vdW": [8.1, 9.9, 11.1], "HSE06-D3(BJ)": [10.7, 12.0, 12.9], "ωB97M-V": [10.1, 11.5, 12.5], "spread": [3.9, null, null]}}, "log10_share_of_sites_taken_if_it_did_not_react": {"r²SCAN+rVV10": [-6.9, -8.2, -9.0], "rev-vdW-DF2": [-7.8, -8.9, -9.6], "optB88-vdW": [-3.9, -5.7, -7.0], "HSE06-D3(BJ)": [-6.5, -7.9, -8.8], "ωB97M-V": [-5.9, -7.4, -8.4], "spread": [3.9, 3.2, 2.6]}}, "reactions": [{"equation": "O–H* + Ru(tmm)(CO)₃ → O–Ru(CO)₃(tmm·H)*"}, {"equation": "Ru(tmm)(CO)₃ → Ru(tmm)(CO)₂* + CO"}]}}, "on_the_layer_with_one_molecule_missing": {"the_layer_alone": {"room_above_the_roomiest_site_Å": 4.5, "gap_eV": {"r²SCAN+rVV10": 4.8, "HSE06-D3(BJ)": 5.66}, "band_edges_from_the_vacuum_eV": {"r²SCAN+rVV10": {"highest_filled": -6.42, "lowest_empty": -1.62}, "HSE06-D3(BJ)": {"highest_filled": -7.03, "lowest_empty": -1.37}}, "dipole_e_Å": -0.25}, "binding": {"value": {"quantity": "adsorption energy of the whole precursor, which is negative where it binds", "eV": {"r²SCAN+rVV10": -0.66, "HSE06-D3(BJ)": -0.69, "optB88-vdW": -0.88, "rev-vdW-DF2": -0.56, "ωB97M-V": -0.75}, "agreement": "The slab's 5 methods with dispersion agree on the sign, and span 0.32 eV, or 48% of r²SCAN+rVV10's value."}, "held_by": "no bond or hydrogen bond, going by distances", "shortest_distances_Å": {"its H to the face's Si": 2.91}, "height_of_its_Ru_above_the_undisturbed_layer's_highest_heavy_atom_Å": -0.6, "bader_charge_of_the_bound_molecule_e": -0.01}, "reactions": [{"sort": "addition of the face's O–H to its tmm ligand and its Ru", "equation": "O–H* + Ru(tmm)(CO)₃ → O–Ru(CO)₃(tmm·H)*"}, {"sort": "loss of its CO to the gas", "equation": "Ru(tmm)(CO)₃ → Ru(tmm)(CO)₂* + CO", "outcome": "DFT converged a saddle, which in the learned potential leads from the whole precursor to the products. On the way in between the inhibitors, the potential found no hump that lay above both its own top of the reaction and a level 1.1 eV under the gas.", "values": [{"quantity": "energy of the saddle, from the layer and the gas apart", "eV": {"r²SCAN+rVV10": 1.15, "HSE06-D3(BJ)": 1.16, "optB88-vdW": 0.84, "rev-vdW-DF2": 1.27, "ωB97M-V": 0.9}, "agreement": "The slab's 5 methods with dispersion agree on the sign, and span 0.43 eV, or 37% of r²SCAN+rVV10's value."}, {"quantity": "barrier, from the bound precursor to the saddle", "eV": {"r²SCAN+rVV10": 1.81, "HSE06-D3(BJ)": 1.85, "optB88-vdW": 1.72, "rev-vdW-DF2": 1.83, "ωB97M-V": 1.65}, "agreement": "The slab's 5 methods with dispersion span 0.20 eV, or 11% of r²SCAN+rVV10's value."}, {"quantity": "that top less the same reaction's on the clean face, each from its own reactants apart, in its own cell and at its own best site, which needn't be the same one", "eV": {"r²SCAN+rVV10": 0.11, "HSE06-D3(BJ)": 0.22, "optB88-vdW": 0.13, "rev-vdW-DF2": 0.19, "ωB97M-V": 0.06}, "agreement": "The slab's 5 methods with dispersion agree on the sign, and span 0.16 eV, or 145% of r²SCAN+rVV10's value."}, {"quantity": "reaction energy with all the products on the surface, from the layer and the gas apart", "eV": {"r²SCAN+rVV10": 0.94, "HSE06-D3(BJ)": 0.95, "optB88-vdW": 0.66, "rev-vdW-DF2": 1.1, "ωB97M-V": 0.59}, "agreement": "The slab's 5 methods with dispersion agree on the sign, and span 0.51 eV, or 54% of r²SCAN+rVV10's value."}, {"quantity": "reaction energy with its last product in the gas, from the layer and the gas apart", "eV": {"r²SCAN+rVV10": 1.14, "HSE06-D3(BJ)": 1.15, "optB88-vdW": 0.93, "rev-vdW-DF2": 1.27, "ωB97M-V": 0.8}, "agreement": "The slab's 5 methods with dispersion agree on the sign, and span 0.47 eV, or 41% of r²SCAN+rVV10's value."}], "states": [{"state": "the reaction's top", "energy_eV": 1.15, "lengths_Å": {"Ru144–O93": 2.86, "Ru144–C157": 2.86}, "height_of_its_Ru_above_the_undisturbed_layer's_highest_heavy_atom_Å": -1.5, "bonded_neighbours_Å": {"O93": "H94 0.97, Si72 1.62", "Ru144": "C155 1.88, C159 1.89, C146 2.06, C147 2.13, C145 2.26, C148 2.28", "C157": "O158 1.13"}, "bader_charges_e": {"O93": -1.47, "Ru144": 0.86, "C157": 1.15}, "gap_eV": {"r²SCAN+rVV10": 3.03, "HSE06-D3(BJ)": 3.93}, "dipole_e_Å": -0.53}, {"state": "the products on the surface", "energy_eV": 0.94, "lengths_Å": {"Ru144–O93": 2.42, "Ru144–C157": 3.82}, "height_of_its_Ru_above_the_undisturbed_layer's_highest_heavy_atom_Å": -1.8, "bonded_neighbours_Å": {"O93": "H94 0.97, Si72 1.64", "Ru144": "C155 1.88, C159 1.88, C146 2.06, C147 2.14, C148 2.25, C145 2.26", "C157": "O158 1.13"}, "bader_charges_e": {"O93": -1.45, "Ru144": 0.88, "C157": 1.2}, "gap_eV": {"r²SCAN+rVV10": 3.59, "HSE06-D3(BJ)": 4.5}, "dipole_e_Å": -0.64}, {"state": "the surface without what leaves", "energy_eV": 1.14, "lengths_Å": {"Ru144–O93": 2.41}, "height_of_its_Ru_above_the_undisturbed_layer's_highest_heavy_atom_Å": -1.8, "bonded_neighbours_Å": {"O93": "H94 0.98, Si72 1.64", "Ru144": "C155 1.88, C159 1.88, C146 2.06, C147 2.14, C148 2.25, C145 2.25"}, "bader_charges_e": {"O93": -1.45, "Ru144": 0.88}, "gap_eV": {"r²SCAN+rVV10": 3.62, "HSE06-D3(BJ)": 4.5}, "dipole_e_Å": -0.63}]}], "not_searched": ["No attack on the inhibitor was searched, since none of the usual sorts suits it and this precursor."], "rates": {"celsius": [150, 250, 350], "gas_pressure_Pa": 10, "log10_collisions_with_a_site_per_second": [4.2, 4.2, 4.1], "the_whole_molecule": {"vibrations": "estimated", "entropy_of_adsorption_J_per_mol_K_at_250_C_and_1_bar": -184, "desorption": {"log10_prefactor_per_second_at_250_C": 17.6, "arrhenius_activation_energy_eV_at_250_C": {"r²SCAN+rVV10": 0.55, "optB88-vdW": 0.77, "HSE06-D3(BJ)": 0.57, "ωB97M-V": 0.63}, "log10_rate_constant_per_second": {"r²SCAN+rVV10": [11.0, 12.3, 13.1], "rev-vdW-DF2": [12.2, "at once", "at once"], "optB88-vdW": [8.4, 10.2, 11.3], "HSE06-D3(BJ)": [10.7, 12.0, 12.9], "ωB97M-V": [10.0, 11.5, 12.4], "spread": [3.8, null, null]}}, "log10_share_of_sites_taken_if_it_did_not_react": {"r²SCAN+rVV10": [-6.8, -8.1, -9.0], "rev-vdW-DF2": [-8.0, -9.1, -9.8], "optB88-vdW": [-4.2, -6.0, -7.2], "HSE06-D3(BJ)": [-6.5, -7.9, -8.8], "ωB97M-V": [-5.8, -7.3, -8.3], "spread": [3.8, 3.1, 2.6]}}, "reactions": [{"equation": "O–H* + Ru(tmm)(CO)₃ → O–Ru(CO)₃(tmm·H)*"}, {"equation": "Ru(tmm)(CO)₃ → Ru(tmm)(CO)₂* + CO", "vibrations": "estimated", "over_its_transition_state_from_the_bound_molecule": {"log10_prefactor_per_second_at_250_C": 13.0, "arrhenius_activation_energy_eV_at_250_C": {"r²SCAN+rVV10": 1.78, "rev-vdW-DF2": 1.8, "optB88-vdW": 1.69, "HSE06-D3(BJ)": 1.82, "ωB97M-V": 1.62}, "log10_rate_constant_per_second": {"r²SCAN+rVV10": [-8.2, -4.1, -1.4], "rev-vdW-DF2": [-8.4, -4.3, -1.5], "optB88-vdW": [-7.1, -3.2, -0.6], "HSE06-D3(BJ)": [-8.6, -4.5, -1.7], "ωB97M-V": [-6.2, -2.5, 0.0], "spread": [2.4, 2.0, 1.7]}}, "log10_reverse_rate_constant_per_second": {"r²SCAN+rVV10": [8.3, 8.9, 9.3], "rev-vdW-DF2": [8.8, 9.3, 9.6], "optB88-vdW": [8.7, 9.2, 9.6], "HSE06-D3(BJ)": [8.3, 8.9, 9.3], "ωB97M-V": [7.2, 7.9, 8.5], "spread": [1.6, 1.4, 1.1]}, "desorption_of_its_by_product": {"log10_prefactor_per_second_at_250_C": 14.0, "arrhenius_activation_energy_eV_at_250_C": {"r²SCAN+rVV10": 0.17, "rev-vdW-DF2": 0.13, "optB88-vdW": 0.23, "HSE06-D3(BJ)": 0.16, "ωB97M-V": 0.17}, "log10_rate_constant_per_second": {"r²SCAN+rVV10": [11.9, 12.3, 12.6], "rev-vdW-DF2": [12.4, 12.7, 12.9], "optB88-vdW": [11.2, 11.8, 12.1], "HSE06-D3(BJ)": [12.0, 12.4, 12.6], "ωB97M-V": [11.9, 12.3, 12.6], "spread": [1.2, 0.9, 0.8]}}, "log10_chance_that_a_colliding_molecule_reacts_before_it_leaves": {"r²SCAN+rVV10": [-19.1, -16.4, -14.5], "rev-vdW-DF2": [-20.7, -17.6, -15.5], "optB88-vdW": [-15.5, -13.4, -12.0], "HSE06-D3(BJ)": [-19.3, -16.5, -14.6], "ωB97M-V": [-16.2, -14.0, -12.5], "spread": [5.2, 4.2, 3.5]}, "log10_rate_per_site_per_second_if_it_were_the_only_reaction": {"r²SCAN+rVV10": [-14.9, -12.2, -10.3], "rev-vdW-DF2": [-16.4, -13.4, -11.3], "optB88-vdW": [-11.2, -9.2, -7.8], "HSE06-D3(BJ)": [-15.1, -12.3, -10.4], "ωB97M-V": [-12.0, -9.8, -8.3], "spread": [5.2, 4.2, 3.5]}}]}}, "run_times": ["annealing of the layer with the learned potential PET-MAD and D3(BJ), 2 runs (143 to 164 atoms): 530 to 582 s each on 16 vCPUs (AMD EPYC).", "search for the precursor's poses on the layer with the learned potential PET-MAD and D3(BJ), 2 runs (160 to 181 atoms): 976 to 1,117 s each on 16 vCPUs (AMD EPYC, Intel Xeon).", "search for the precursor's reaction in the layer with the learned potential PET-MAD and D3(BJ), 4 runs (160 to 181 atoms): 3,285 to 4,043 s each on 16 vCPUs (AMD EPYC, Intel Xeon).", "r²SCAN+rVV10 relaxation of a molecule in the DFT code, with the learned potential PET-MAD choosing the steps, 2 runs (2 to 17 atoms): 14 to 42 s each on 8 vCPUs (AMD EPYC).", "r²SCAN+rVV10 single point of a molecule in the DFT code, with a search for lower electronic states, 2 runs (2 to 17 atoms): 18 to 45 s each on 8 vCPUs (AMD EPYC).", "r²SCAN+rVV10 relaxation, with the learned potential PET-MAD choosing the steps, 17 runs (143 to 181 atoms): 25 to 329 s each on 16 vCPUs (AMD EPYC, Intel Xeon).", "anneals by molecular dynamics, and relaxations with a learned potential, and not DFT, 8 runs (160 to 181 atoms): 134 to 191 s each on one shared H100.", "r²SCAN+rVV10 single point, with a search for lower electronic states, 14 runs (143 to 181 atoms): 53 to 611 s each on 16 vCPUs (AMD EPYC, Intel Xeon).", "r²SCAN+rVV10 search for a saddle in the DFT code, with the learned potential PET-MAD choosing the steps, 5 runs (160 to 181 atoms): 208 to 849 s each on 16 vCPUs (AMD EPYC, Intel Xeon).", "rev-vdW-DF2 single point, with a search for lower electronic states, 2 runs (143 to 164 atoms): 39 to 49 s each on 16 vCPUs (AMD EPYC).", "optB88-vdW single point, with a search for lower electronic states, 2 runs (143 to 164 atoms): 88 to 118 s each on 16 vCPUs (Intel Xeon).", "HSE06-D3(BJ) single point, with a search for lower electronic states, 2 runs (143 to 164 atoms): 271 to 638 s each on 16 vCPUs (AMD EPYC, Intel Xeon).", "ωB97M-V single point, with a search for lower electronic states, 2 runs (143 to 164 atoms): 509 to 543 s each on 16 vCPUs (AMD EPYC).", "rev-vdW-DF2 single point of a molecule in the DFT code, with a search for lower electronic states, 2 runs (2 to 17 atoms): 12 to 36 s each on 8 vCPUs (AMD EPYC).", "optB88-vdW single point of a molecule in the DFT code, with a search for lower electronic states, 2 runs (2 to 17 atoms): 10 to 38 s each on 8 vCPUs (AMD EPYC).", "HSE06-D3(BJ) single point of a molecule in the DFT code, with a search for lower electronic states (17 atoms): 16 s on one H200.", "ωB97M-V single point of a molecule in the DFT code, with a search for lower electronic states (17 atoms): 24 s on one H200.", "HSE06-D3(BJ) single point of a molecule in the DFT code, with a search for lower electronic states (2 atoms): 11 s on 8 vCPUs (AMD EPYC).", "ωB97M-V single point of a molecule in the DFT code, with a search for lower electronic states (2 atoms): 28 s on 8 vCPUs (AMD EPYC).", "rev-vdW-DF2 single points on 6 structures in the DFT code, with a search for lower electronic states, 2 runs (160 to 181 atoms): 303 to 415 s each on 16 vCPUs (AMD EPYC).", "optB88-vdW single points on 6 structures in the DFT code, with a search for lower electronic states, 2 runs (160 to 181 atoms): 292 to 1,358 s each on 16 vCPUs (AMD EPYC, Intel Xeon).", "HSE06-D3(BJ) single points on 6 structures in the DFT code, with a search for lower electronic states, 2 runs (160 to 181 atoms): 2,647 to 4,483 s each on 16 vCPUs (Intel Xeon).", "a run of the DFT code that needed more memory (181 atoms): 457 s on 16 vCPUs (AMD EPYC).", "ωB97M-V single points on 6 structures in the DFT code, with a search for lower electronic states (181 atoms): 2,938 s on 32 vCPUs (AMD EPYC).", "ωB97M-V single points on 6 structures in the DFT code, with a search for lower electronic states (160 atoms): 5,522 s on 16 vCPUs (AMD EPYC)."]}